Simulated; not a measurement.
{"formula": "Cs3Bi2I6Cl3", "space_group": "P-3m1", "property": "an insulator's quasiparticle gap, as photoemission measures it", "method": {"name": "G₀W₀, starting from the crystal as relaxed in r²SCAN+rVV10", "program": "dft", "settings": {"start": "HSE06"}, "as_run": ["G₀W₀ from HSE06, by the DFT code, on the structure that r²SCAN+rVV10 relaxed in the DFT code, with the screening's full dependence on frequency and without spin–orbit coupling or phonons."], "by_quantity": ["band gap, least direct gap: G₀W₀ from HSE06"], "in_general": "One step of many-body perturbation theory corrects a starting functional's band edges for screened exchange and correlation. Excitons, phonons and spin–orbit coupling, which usually lower absorption edges, are left out. Started from r²SCAN it averaged 0.1 eV above 24 simple solids' measured gaps, and started from HSE06 0.3, scattering by 0.2. From r²SCAN, shallow filled d levels left gaps too narrow, by 1.4 eV in CuCl and 0.5 in ZnO, probably partly because our basis is incomplete. The DFT code calculates the quasiparticle levels. Our own scripts extrapolate them in plane waves and k-points, interpolate the corrections onto the crystal's denser bands, and for heavy atoms may estimate spin–orbit coupling from its effect in r²SCAN."}, "notes": ["G₀W₀ from HSE06, by the DFT code, on the structure that r²SCAN+rVV10 relaxed in the DFT code, with the screening's full dependence on frequency and without spin–orbit coupling or phonons."], "caution": "Some of these results are doubtful; see the notes after them.", "structure": {"cell": {"a": 8.231, "c": 9.941}, "sites": [["Cs", "1a", 0, 0, 0], ["Cs", "2d", "1/3", "2/3", 0.3148], ["Bi", "2d", "1/3", "2/3", 0.8353], ["I", "6i", 0.163, 0.837, 0.67], ["Cl", "3e", 0.5, 0, 0]], "relaxed_in": "r²SCAN+rVV10", "starting_structure": "a calculated one, made by putting other elements into a structure from the Materials Project or the Crystallography Open Database and relaxing it with the learned potential PET-OMat"}, "values": {"band_gap_by_G₀W₀_from_HSE06_in_eV": 3.56, "least_direct_gap_by_G₀W₀_from_HSE06_in_eV": 3.63, "excess_of_the_least_direct_gap_over_the_band_gap_by_G₀W₀_from_HSE06_in_eV": 0.08}, "notes_on_the_results": {"notes": ["Band gap by G₀W₀: 3.56 eV, indirect, from a point near k = (0.18, 0.01, 0) to Γ. At their nearest, the two edges' k-points lie 0.17 Å⁻¹ apart. The least direct gap is 3.63 eV, at Γ. Here k is in the reciprocal axes of the conventional cell.", "In HSE06, G₀W₀'s two edge states lie 2.63 eV apart. With bare exact exchange in place of HSE06's exchange and correlation they would lie 7.5 eV apart, so screening takes back 4.0 eV. The quasiparticles' weights Z are 0.80 at the top and 0.82 at the bottom.", "Convergence: 18 k-points, with the screening and the empty bands cut off at 100 eV, give an unconverged 3.41 eV. Extrapolating the mesh, from 8 and 18 points, changes that by 0.00 eV. Extrapolating the basis, by runs with harder PAW files and cutoffs of up to 260 eV on a coarser mesh, from r²SCAN, and by a remainder that is fitted to higher cutoffs in small cells, changes it by +0.15 eV. An edge lies between the mesh's points, where the correction is interpolated. The numerical error is about ±0.10 eV, mostly from interpolating between the mesh's k-points.", "Spin–orbit coupling narrows r²SCAN's gap by 0.72 eV."], "on_the_method": {"caveats": ["An edge lies between the mesh's points, where the correction is interpolated. The numerical error is about ±0.10 eV, mostly from interpolating between the mesh's k-points."], "uncertainty_of_the_calculation": {"band gap": "0.1 eV"}}}, "run_times": {"this_calculation": ["G₀W₀@HSE06 quasiparticle energies with their ground state (14 atoms, 2×2×2 k-mesh, 1,414 bands, 100 eV screening cutoff): 50 s on 16 vCPUs (AMD EPYC).", "G₀W₀@HSE06 quasiparticle energies with their ground state (14 atoms, 18 k-points, 1,414 bands, 100 eV screening cutoff): 67 s on 60 vCPUs (AMD EPYC).", "G₀W₀@r²SCAN quasiparticle energies with their ground state, 2 runs (14 atoms, 1 k-point): 14 s (1,414 bands, 100 eV screening cutoff) and 54 s (1,523 bands, 105 eV screening cutoff) on 4 vCPUs (AMD EPYC).", "G₀W₀@r²SCAN quasiparticle energies with their ground state (14 atoms, 1 k-point, 2,905 bands, 165 eV screening cutoff): 55 s on 16 vCPUs (AMD EPYC).", "G₀W₀@r²SCAN quasiparticle energies with their ground state (14 atoms, 1 k-point, 5,650 bands, 260 eV screening cutoff): 1.9 min on 60 vCPUs (AMD EPYC).", "r²SCAN+rVV10 single point with band energies (14 atoms, 18 k-points, bands at 4 k-points): 8 s on 4 vCPUs (AMD EPYC).", "r²SCAN single point, 2 runs (14 atoms): 7 s (18 k-points) and 14 s (100 k-points) on 4 vCPUs (AMD EPYC).", "r²SCAN single point with band energies (14 atoms, 18 k-points, bands at 50 k-points): 16 s on 16 vCPUs (Intel Xeon).", "r²SCAN single point with band energies, 3 runs (14 atoms, 18 k-points): from 7 s (bands at 1 k-point) to 15 s (bands at 19 k-points) on 4 vCPUs (AMD EPYC), summing to 35 s.", "r²SCAN+SOC single point with band energies (14 atoms, 18 k-points, with a search for the band edges over many further k-points): 19 s on 16 vCPUs (AMD EPYC).", "Together these used 3.8 vCPU-hours."]}}